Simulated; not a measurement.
{"formula": "CaAg2In5", "space_group": "Immm", "property": "plasma frequency and Fermi velocity", "method": {"name": "r²SCAN", "program": "The DFT code and BoltzTraP2 26.3.1", "known_error": "In our tests on 28 metals, its plasma frequencies missed the measured ones by 13% in the median and were mostly too high, most of all in the magnets Fe and FeSn, at 1.7 and 2.6 times the measured."}, "notes": ["BoltzTraP2 interpolated the bands from 1272 irreducible k-points. The sums over the Fermi surface are at 300 K, without spin–orbit coupling. The plasma frequency is Drude's, unscreened. All electrons are taken to have one mean free path λ, which isn't calculated. Correlations that make electrons heavier are left out."], "values": {"plasma_frequency_eV": 5.2, "rms_fermi_velocity_1e5_m_per_s": 8.99, "resistivity_times_mean_free_path_1e-16_ohm_m2": 17.1, "lowest_plasma_frequency_eV": 4.6, "highest_plasma_frequency_eV": 5.93, "resistivity_times_mean_free_path_along_best_axis_1e-16_ohm_m2": 13.3, "resistivity_times_mean_free_path_along_worst_axis_1e-16_ohm_m2": 20.8}, "structure": {"cell": {"a": 4.356, "b": 8.249, "c": 10.884}, "sites": [["Ca", "2a", 0, 0, 0], ["Ag", "4j", 0.5, 0, 0.2364], ["In", "2d", 0.5, 0, 0.5], ["In", "8l", 0, 0.1921, 0.355]], "relaxed_in": "r²SCAN", "starting_structure": "a calculated one from the Alexandria database"}, "ground_state": {"method": "r²SCAN", "program": "dft", "energy_above_hull_meV_per_atom": 59, "magnetic_order": "none"}, "notes_on_the_results": {"notes": ["The plasma frequency is 5.93 eV along a, 4.98 along c and 4.60 along b, with a root mean square of 5.20. On their own k-mesh, these sums have 0.31 states per eV and atom at the Fermi level.", "The resistivity times λ is 13.3 × 10⁻¹⁶ Ω m² along a, 19.1 along c and 20.8 along b, with a harmonic mean of 17.1."]}, "run_times": {"this_property": ["r²SCAN single point with band energies (8 atoms, 288 k-points, bands at 78 k-points): 22 s on 4 vCPUs (AMD EPYC).", "r²SCAN single point with band energies, 6 runs (8 atoms, 288 k-points): from 15 s (bands at 188 k-points) to 30 s (bands at 1,272 k-points) on 16 vCPUs (AMD EPYC), summing to 2.2 min.", "BoltzTraP2, band interpolation and Boltzmann transport, 4 runs (8 atoms, 4 bands): from 7 s (188 irreducible k-points) to 13 s (1,272 irreducible k-points) on 4 vCPUs (AMD EPYC), summing to 35 s.", "Together these used 38 vCPU-minutes."]}}